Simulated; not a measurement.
{"formula": "La2NiPtC", "space_group": "P4/mmm", "property": "Bader charges", "method": {"name": "r²SCAN, with Bader's analysis of the density", "program": "our DFT code", "known_error": "In our tests on over 100 crystals, our DFT code's and VASP's mean charges of an element differed by 0.01 e in the median, and by about 0.3 e at most, in perchlorates, where our DFT code's match a calculation with all the electrons."}, "notes": ["A Bader charge is not an oxidation state: in a salt it's usually smaller, and in an alloy it also counts how the atoms share the space.", "Our own script averages the atoms' charges, and gives any maximum of the density on a bond between two like atoms of a non-metal or metalloid to those atoms.", "Electrons between the atoms, as in an electride, count as an atom's unless the density has a maximum there.", "The values leave out spin–orbit coupling."], "values": {"mean_charges_e": {"La": 1.57, "Ni": -0.14, "Pt": -1.54, "C": -1.47}, "mean_basin_volumes_Å3": {"La": 21.1, "Ni": 16.4, "Pt": 30.3, "C": 13.1}}, "structure": {"cell": {"a": 5.311, "c": 3.614}, "sites": [["La", "2e", 0, 0.5, 0.5], ["Ni", "1a", 0, 0, 0], ["Pt", "1c", 0.5, 0.5, 0], ["C", "1b", 0, 0, 0.5]], "relaxed_in": "r²SCAN", "starting_structure": "a calculated one from the Alexandria database"}, "ground_state": {"method": "r²SCAN", "program": "our DFT code", "energy_above_hull_meV_per_atom": 77, "magnetic_order": "none"}, "run_times": {"this_property": ["Our DFT code, r²SCAN single point with Bader charges (5 atoms, 882 k-points): 23 s on 4 vCPUs (Intel Xeon)."]}}